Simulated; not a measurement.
{"material": "amorphous SiO₂/largely crystalline HfO₂ with an oxide layer of 75% Mo and 25% P", "family": "dipole layers between amorphous silica and largely crystalline hafnia", "design": {"dopant": "Mo", "codopant": "P", "share": 25}, "added_cations_1e14_per_cm2": {"Mo": 5.44, "P": 1.81}, "method": "Learned potentials made this structure. NEP89 quenched the two films, and PET-MAD relaxed them, and then, with every mass set to 25 u, melted the middle of the stack at 5000 K, held it at 3200 K for 4.5 ps, cooled it to 1400 K in 9 ps and then to 100 K, and relaxed it. r²SCAN at 500 eV (PAW, Γ point, dipole correction) then relaxed it for up to 12 steps, towards 0.12 eV/Å. Atoms tagged 0 stayed where the potentials put them, and those tagged 2 moved as one body. The undoped stacks' and crystalline oxides' values were calculated beforehand in the DFT code, with the same PAW files. A threshold shift is the vacuum step of a blank, which is the same stack with a layer of HfO₂, less this stack's. In trials with P alone, no chain of bonds joined the silica to the hafnia in 3 of 16 cells. The shift of such a cell is that of two separate faces with the oxide between them, and not of a bonded gate stack.", "check_against_measurements": "This method missed its check: for six elements, differences between mean shifts were 0.32 V off, where 0.25 was allowed and predicting no change gives 0.44. That supports a large change's direction, and not its size. The other quantities are unchecked. No measured shift was compared for Mo. No measured shift was compared for P.", "limits": "There is no silicon channel, gate metal or fixed charge, and the layer was put at the interface by hand. The potentials have no explicit long-range electrostatics. PET-MAD's energies favour large dipoles more than r²SCAN's do, so it probably exaggerates differences between layers. The slab's free faces can set its gap. The melt's height is fixed by an assumed volume for each oxide, which the added thickness mostly repeats.", "note": "This is one small glass. Its step scatters from glass to glass by 0.6 to 1.2 V, depending on the layer, so only the mean of many is a prediction. A state's shares are as the DFT code divides it among the atoms, and another division would give other shares.", "zero_of_the_shifts": "The blank only adds HfO₂ to HfO₂, which should shift nothing, yet its vacuum step lies 0.26 ± 0.05 V from that of the stack with no layer, for an unknown cause. So the zero of these shifts is unsure by about that much, and those from the blank were mostly more negative than the measured ones. This layer's mean shift is negative from the blank and positive from the stack with no layer, so the calculation doesn't show which way it moves a threshold.", "r2SCAN": {"vacuum_step_hafnia_less_silica_eV": -0.641, "slab_gap_eV": 1.939, "highest_filled_state_shares": {"Si": 0.0, "O": 0.95, "Hf": 0.04, "Mo": 0.01, "P": 0.0}, "lowest_empty_state_shares": {"Si": 0.02, "O": 0.36, "Hf": 0.01, "Mo": 0.6, "P": 0.0}, "threshold_shift_V": -1.501, "largest_force_left_eV_per_angstrom": 0.09, "dopants": {"Mo": {"effective_coordination_number": 3.89, "oxygen_bond_angstrom": 1.785, "share_of_its_oxygens_on_Si": 0.23, "share_of_its_oxygens_on_Hf": 0.46}, "P": {"effective_coordination_number": 3.98, "oxygen_bond_angstrom": 1.534, "share_of_its_oxygens_on_Si": 0.0, "share_of_its_oxygens_on_Hf": 0.88}}, "Si_O_Si_bridges": 45, "oxygens_on_one_Si": 6, "O_O_bonds": 0}, "structure_from_the_learned_potentials": {"cell_angstrom": [10.5, 10.5, 31.0], "elements": "Si Si O O O Si O Si Si O O Si O O Si O O O O O O Si O O Si Si Si Si O O O Si O O O O Si O Si O O O O O Si O O O Si O O Si O Si O O Si O O O Si O Si O O O O O Si O Si O Hf O Hf O O O O O O O O O Hf Hf Hf Hf O O O O O O O Hf Hf Hf O O O O O Hf Hf O O O O Hf O Hf O O O Hf O Hf Hf O Hf O O Hf O O O O Hf Hf Hf O Hf O O O O O Hf O Hf O O O Mo O O O O O Mo O P O O O O O O O O P Mo O O O O O Mo O O O Mo Mo O", "tags": "1101001110111000010010110100001001100010000000110111110001011111001110111111111111212121212221121122212222212222121221221212122121211121211112221111111111111111111111111111111", "positions_angstrom": [[0.818, 5.527, 10.835], [5.649, 7.493, 9.558], [6.332, 1.3, 5.267], [2.558, 10.27, 14.095], [5.314, 8.679, 8.474], [4.929, 1.329, 6.121], [3.922, 1.067, 12.302], [8.51, 4.318, 10.557], [9.744, 0.423, 13.935], [9.841, 3.925, 6.994], [8.062, 5.811, 11.077], [8.436, 1.464, 11.453], [2.364, 9.541, 11.602], [1.359, 10.039, 5.514], [8.41, 9.022, 7.461], [3.289, 8.158, 5.694], [5.456, 6.79, 6.49], [0.01, 6.93, 10.876], [3.045, 9.826, 7.707], [9.927, 9.384, 7.032], [4.43, 6.534, 10.085], [8.284, 3.799, 7.456], [2.06, 1.251, 10.258], [8.585, 1.008, 12.98], [10.483, 0.13, 6.159], [1.709, 9.358, 13.073], [7.74, 1.018, 6.041], [6.879, 6.454, 7.185], [4.402, 2.863, 6.201], [0.426, 1.409, 7.029], [9.832, 1.328, 10.627], [3.821, 6.833, 6.473], [3.861, 0.31, 5.43], [2.638, 2.447, 14.079], [9.528, 7.068, 17.258], [8.003, 7.577, 6.856], [0.567, 2.962, 7.42], [3.082, 6.84, 7.951], [0.726, 2.149, 10.471], [7.867, 2.301, 7.028], [8.279, 9.181, 9.053], [9.19, 0.723, 5.288], [6.716, 6.516, 8.804], [3.444, 5.372, 5.847], [4.472, 10.071, 8.48], [1.948, 3.514, 6.846], [7.972, 3.038, 11.411], [4.289, 10.465, 10.013], [2.856, 9.693, 6.076], [1.708, 5.392, 12.171], [10.129, 4.431, 10.755], [3.371, 5.776, 9.099], [6.297, 8.369, 10.744], [9.069, 6.997, 11.631], [8.104, 3.951, 9.048], [0.556, 2.949, 9.038], [3.469, 4.04, 6.796], [0.184, 9.865, 13.104], [7.447, 10.14, 6.823], [9.284, 6.63, 13.214], [3.491, 1.09, 13.873], [4.631, 0.988, 15.018], [1.122, 2.812, 13.647], [1.013, 2.734, 12.01], [3.98, 4.497, 8.301], [5.157, 0.792, 7.654], [1.934, 5.391, 9.707], [7.406, 0.365, 10.824], [3.146, 0.359, 11.056], [7.414, 4.981, 6.76], [7.627, 9.291, 10.525], [8.618, 8.532, 11.564], [7.499, 1.221, 21.617], [10.308, 2.034, 19.257], [0.764, 1.833, 21.308], [9.301, 2.44, 21.993], [0.815, 6.917, 20.561], [5.787, 5.356, 21.32], [9.248, 5.348, 21.084], [4.838, 2.461, 20.03], [0.661, 8.863, 16.143], [5.769, 3.039, 17.516], [2.43, 9.465, 25.724], [6.407, 2.834, 22.096], [2.428, 2.781, 24.199], [3.717, 1.157, 21.344], [5.928, 8.03, 24.204], [1.806, 8.971, 20.681], [4.178, 6.626, 23.718], [8.81, 7.858, 19.725], [9.43, 9.461, 25.729], [7.678, 9.148, 23.912], [2.428, 1.404, 25.671], [3.654, 4.397, 18.792], [9.332, 8.052, 22.139], [4.18, 0.115, 25.296], [1.985, 3.29, 18.731], [0.09, 4.908, 16.517], [2.429, 6.655, 25.674], [0.679, 9.148, 23.909], [0.681, 6.627, 23.718], [9.357, 4.514, 18.234], [0.678, 3.898, 23.906], [5.928, 2.781, 24.199], [7.68, 0.114, 25.297], [2.426, 4.213, 25.725], [7.677, 6.628, 23.718], [2.428, 2.594, 22.168], [4.177, 1.377, 23.715], [7.679, 5.364, 25.298], [0.681, 1.376, 23.713], [9.429, 2.78, 24.198], [7.749, 1.492, 19.651], [5.93, 4.209, 25.728], [1.906, 0.168, 21.766], [4.178, 5.365, 25.3], [7.68, 1.376, 23.714], [7.476, 4.549, 21.645], [0.679, 5.364, 25.297], [9.429, 6.651, 25.672], [0.826, 5.426, 21.832], [4.179, 3.899, 23.911], [1.32, 6.369, 15.595], [9.429, 8.03, 24.203], [2.654, 7.898, 22.108], [4.182, 9.151, 23.907], [9.429, 1.4, 25.667], [1.866, 7.779, 13.441], [2.43, 8.031, 24.202], [2.099, 7.737, 17.187], [0.68, 0.115, 25.295], [0.931, 3.942, 20.413], [4.16, 6.438, 21.688], [9.066, 10.128, 15.144], [5.928, 9.459, 25.733], [5.644, 8.0, 21.991], [9.429, 4.211, 25.726], [2.718, 5.174, 21.939], [5.623, 9.139, 20.43], [3.262, 9.508, 16.74], [9.921, 6.245, 19.231], [5.93, 1.399, 25.666], [7.679, 3.899, 23.909], [5.926, 6.65, 25.674], [9.407, 8.791, 16.499], [6.502, 5.866, 13.928], [5.662, 0.382, 21.515], [3.577, 5.635, 14.178], [4.185, 7.188, 19.771], [7.291, 3.907, 19.694], [1.979, 5.984, 13.905], [1.03, 3.336, 17.001], [9.073, 8.83, 20.876], [7.765, 9.671, 20.976], [10.258, 9.794, 20.649], [7.862, 7.825, 15.451], [5.858, 5.732, 18.448], [0.844, 4.304, 14.317], [9.048, 9.731, 17.826], [8.55, 2.159, 17.085], [5.447, 0.306, 17.902], [5.034, 7.011, 18.455], [5.405, 3.782, 18.977], [3.739, 9.813, 20.291], [0.131, 1.733, 14.331], [1.596, 8.632, 18.752], [3.14, 1.817, 17.427], [4.031, 7.029, 17.3], [8.746, 2.668, 18.668], [1.136, 5.895, 18.038], [5.976, 8.219, 18.564], [8.722, 4.977, 15.475], [4.153, 0.533, 16.825], [7.999, 6.299, 14.546], [2.278, 1.677, 19.85]]}, "structure_after_r2SCAN": {"cell_angstrom": [10.5, 10.5, 31.0], "elements": "Si Si O O O Si O Si Si O O Si O O Si O O O O O O Si O O Si Si Si Si O O O Si O O O O Si O Si O O O O O Si O O O Si O O Si O Si O O Si O O O Si O Si O O O O O Si O Si O Hf O Hf O O O O O O O O O Hf Hf Hf Hf O O O O O O O Hf Hf Hf O O O O O Hf Hf O O O O Hf O Hf O O O Hf O Hf Hf O Hf O O Hf O O O O Hf Hf Hf O Hf O O O O O Hf O Hf O O O Mo O O O O O Mo O P O O O O O O O O P Mo O O O O O Mo O O O Mo Mo O", "tags": "1101001110111000010010110100001001100010000000110111110001011111001110111111111111212121212221121122212222212222121221221212122121211121211112221111111111111111111111111111111", "positions_angstrom": [[0.838, 5.548, 10.877], [5.664, 7.505, 9.563], [6.332, 1.3, 5.267], [2.709, 10.342, 14.132], [5.314, 8.679, 8.474], [4.929, 1.329, 6.121], [4.026, 1.118, 12.285], [8.539, 4.296, 10.568], [9.871, 0.499, 14.074], [9.841, 3.925, 6.994], [8.083, 5.781, 11.11], [8.53, 1.449, 11.553], [2.392, 9.635, 11.643], [1.359, 10.039, 5.514], [8.41, 9.022, 7.461], [3.289, 8.158, 5.694], [5.456, 6.79, 6.49], [-0.004, 6.928, 10.854], [3.045, 9.826, 7.707], [9.927, 9.384, 7.032], [4.444, 6.546, 10.082], [8.284, 3.799, 7.456], [2.14, 1.364, 10.289], [8.682, 1.012, 13.093], [10.483, 0.13, 6.159], [1.811, 9.43, 13.144], [7.74, 1.018, 6.041], [6.879, 6.454, 7.185], [4.402, 2.863, 6.201], [0.426, 1.409, 7.029], [9.933, 1.341, 10.734], [3.821, 6.833, 6.473], [3.861, 0.31, 5.43], [2.764, 2.511, 14.072], [9.736, 7.249, 17.595], [8.003, 7.577, 6.856], [0.567, 2.962, 7.42], [3.082, 6.84, 7.951], [0.782, 2.223, 10.516], [7.867, 2.301, 7.028], [8.279, 9.181, 9.053], [9.19, 0.723, 5.288], [6.716, 6.516, 8.804], [3.444, 5.372, 5.847], [4.472, 10.071, 8.48], [1.948, 3.514, 6.846], [8.042, 3.014, 11.442], [4.301, 10.474, 10.007], [2.856, 9.693, 6.076], [1.688, 5.509, 12.236], [10.165, 4.424, 10.754], [3.381, 5.781, 9.109], [6.317, 8.385, 10.742], [9.087, 6.968, 11.672], [8.104, 3.951, 9.048], [0.556, 2.949, 9.038], [3.469, 4.04, 6.796], [0.288, 9.932, 13.231], [7.447, 10.14, 6.823], [9.354, 6.614, 13.248], [3.62, 1.166, 13.86], [4.811, 1.142, 14.955], [1.244, 2.909, 13.688], [1.092, 2.839, 12.048], [3.98, 4.497, 8.301], [5.157, 0.792, 7.654], [1.965, 5.389, 9.753], [7.509, 0.351, 10.903], [3.197, 0.425, 11.069], [7.414, 4.981, 6.76], [7.669, 9.283, 10.55], [8.633, 8.502, 11.59], [8.133, 1.346, 21.962], [10.886, 2.168, 19.46], [1.385, 1.764, 21.694], [9.93, 2.437, 22.339], [1.413, 6.938, 20.809], [6.252, 5.311, 21.492], [9.796, 5.444, 21.386], [5.384, 2.525, 20.467], [0.942, 8.932, 16.452], [6.284, 3.172, 17.987], [3.039, 9.467, 26.08], [7.03, 2.925, 22.448], [3.037, 2.783, 24.554], [4.352, 1.169, 21.75], [6.536, 8.032, 24.56], [2.528, 9.013, 20.979], [4.787, 6.628, 24.074], [9.436, 8.098, 20.076], [10.039, 9.463, 26.085], [8.287, 9.15, 24.267], [3.036, 1.407, 26.027], [4.06, 4.348, 19.197], [10.022, 8.135, 22.479], [4.789, 0.118, 25.652], [2.453, 3.141, 19.04], [0.538, 5.037, 16.802], [3.038, 6.657, 26.03], [1.288, 9.15, 24.264], [1.29, 6.629, 24.073], [9.913, 4.657, 18.566], [1.287, 3.9, 24.262], [6.537, 2.784, 24.555], [8.288, 0.116, 25.653], [3.035, 4.215, 26.081], [8.286, 6.63, 24.074], [3.033, 2.569, 22.52], [4.786, 1.379, 24.071], [8.288, 5.367, 25.653], [1.29, 1.378, 24.069], [10.038, 2.783, 24.554], [8.34, 1.555, 19.965], [6.539, 4.212, 26.084], [2.598, 0.117, 22.19], [4.787, 5.367, 25.655], [8.289, 1.379, 24.07], [8.008, 4.666, 21.951], [1.288, 5.366, 25.652], [10.038, 6.654, 26.027], [1.389, 5.451, 22.108], [4.788, 3.901, 24.266], [1.714, 6.43, 15.721], [10.038, 8.033, 24.558], [3.232, 7.899, 22.454], [4.791, 9.153, 24.263], [10.038, 1.403, 26.023], [1.976, 7.861, 13.514], [3.039, 8.033, 24.557], [2.524, 7.948, 17.414], [1.288, 0.118, 25.65], [1.541, 3.9, 20.793], [4.678, 6.431, 22.048], [9.325, 10.246, 15.371], [6.537, 9.461, 26.089], [6.269, 7.946, 22.34], [10.038, 4.213, 26.082], [3.266, 5.174, 22.369], [6.329, 9.193, 20.892], [3.644, 9.626, 16.727], [10.41, 6.426, 19.525], [6.539, 1.401, 26.022], [8.288, 3.901, 24.264], [6.535, 6.652, 26.03], [9.676, 8.912, 16.771], [6.763, 5.81, 14.414], [6.308, 0.434, 21.939], [3.761, 5.703, 14.03], [4.524, 7.178, 20.135], [7.876, 3.994, 20.039], [2.139, 6.055, 13.966], [1.595, 3.552, 17.274], [9.752, 8.989, 21.274], [8.433, 9.795, 21.449], [10.923, 9.969, 21.047], [8.218, 7.894, 15.631], [6.208, 5.82, 18.769], [1.059, 4.384, 14.412], [9.339, 9.89, 18.08], [9.025, 2.381, 17.389], [6.037, 0.344, 17.53], [5.406, 7.115, 18.843], [5.849, 3.909, 19.425], [4.446, 9.834, 20.674], [0.241, 1.847, 14.382], [2.212, 8.847, 19.018], [3.663, 1.85, 17.687], [4.453, 7.231, 17.657], [9.27, 2.794, 18.992], [1.482, 6.256, 18.194], [6.395, 8.288, 19.013], [9.184, 5.123, 15.741], [4.557, 0.64, 16.78], [8.312, 6.334, 14.79], [2.809, 1.555, 20.2]]}, "run_times": ["melt and quench of 2 cells with the learned potential PET-MAD, 64 runs (175 atoms): 2,249 to 5,786 s each on 4 vCPUs (AMD EPYC, Intel Xeon).", "r²SCAN relaxation, 127 runs (175 atoms): 171 to 1,363 s each on 16 vCPUs (AMD EPYC, Intel Xeon).", "HSE06 single point, 3 runs (175 atoms): 626 to 751 s each on 16 vCPUs (AMD EPYC).", "r²SCAN relaxation (175 atoms): 1,046 s on 16 vCPUs (Intel Xeon)."]}